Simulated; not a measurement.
{"material": "amorphous Sb₂₆Te₇₄", "nominal_atomic_percent": {"Sb": 26.0, "Te": 74.0}, "how_its_cells_were_made": "A learned potential (a NEP) cooled 6 melts of about 100 atoms (starting temperature 1200 K) at 0.7 to 2.1 K/ps, under 0.3 GPa, and another, PET-MAD, annealed them. VASP, in r²SCAN+rVV10 without spin, then relaxed each glass's atoms and volume at 0 K. The melts were cooled under a load, which was chosen to bring six trial glasses near their measured densities. So fast a quench leaves more disorder than a real glass has, and the composition may really crystallise or unmix.", "remarks": ["Some of these results are doubtful; see the notes after them."], "cell": "Number 3 of 5. One cell's values scatter about the glass's.", "atoms_in_the_cell": {"Sb": 26, "Te": 74}, "structure": {"method": "A learned potential's quench, last relaxed in r²SCAN+rVV10 by our DFT code.", "cubic_cell_side_angstrom": 15.271, "positions_angstrom": {"Sb": [[4.16, 8.15, 9.77], [5.42, 4.78, 11.76], [3.56, 7.56, 14.88], [0.0, 9.33, 1.21], [13.43, 4.56, 12.13], [5.8, 10.65, 6.47], [11.66, 8.12, 10.9], [11.15, 14.23, 10.09], [5.39, 2.0, 8.75], [9.37, 5.91, 13.28], [13.54, 3.86, 5.74], [6.2, 0.84, 0.88], [15.13, 1.2, 12.38], [0.24, 7.84, 9.26], [11.16, 10.77, 1.66], [2.54, 11.59, 9.1], [2.43, 3.03, 6.32], [7.39, 12.23, 14.56], [5.03, 14.9, 12.24], [5.01, 10.4, 2.89], [12.92, 7.92, 4.14], [1.27, 5.86, 2.95], [13.01, 0.35, 3.09], [11.08, 2.23, 14.8], [3.11, 13.3, 0.31], [7.95, 14.37, 7.14]], "Te": [[10.75, 14.42, 1.81], [9.21, 2.37, 10.19], [3.13, 5.53, 10.1], [8.81, 3.81, 6.38], [7.42, 0.27, 9.91], [10.45, 8.7, 13.33], [12.81, 2.4, 8.43], [1.47, 5.6, 6.05], [14.2, 7.46, 11.99], [3.9, 2.72, 3.81], [8.98, 12.11, 11.99], [14.67, 4.12, 9.54], [2.9, 10.33, 1.06], [11.57, 5.01, 14.9], [13.77, 12.21, 1.56], [0.46, 12.51, 13.5], [4.14, 4.77, 14.33], [14.83, 15.01, 14.79], [6.71, 10.5, 10.42], [3.83, 14.88, 4.3], [0.64, 8.83, 3.89], [1.08, 12.94, 7.09], [11.57, 10.82, 4.46], [7.88, 11.97, 5.01], [10.6, 5.46, 10.71], [8.1, 7.32, 0.84], [3.52, 15.23, 8.07], [7.05, 5.64, 5.29], [6.69, 1.3, 5.81], [8.21, 3.1, 12.84], [11.09, 5.56, 6.78], [13.13, 11.28, 13.66], [11.51, 2.18, 4.59], [1.81, 3.05, 2.07], [12.33, 1.73, 12.15], [11.2, 13.29, 13.47], [4.52, 6.35, 2.05], [0.69, 6.72, 0.1], [13.65, 2.17, 0.92], [4.31, 7.93, 4.32], [3.68, 0.74, 14.52], [8.6, 9.24, 2.78], [3.6, 11.84, 4.95], [5.61, 12.52, 8.64], [8.66, 0.59, 3.09], [9.27, 3.17, 2.13], [9.58, 11.42, 7.53], [2.62, 9.32, 11.9], [6.88, 7.47, 11.68], [1.72, 14.45, 2.58], [0.25, 10.43, 10.5], [7.84, 15.04, 14.07], [10.05, 7.25, 4.64], [2.6, 9.05, 7.52], [13.67, 11.45, 8.29], [13.38, 8.58, 7.58], [7.44, 5.77, 9.29], [11.25, 11.35, 9.94], [13.98, 13.95, 10.16], [5.24, 5.68, 7.53], [14.7, 0.27, 7.75], [8.23, 9.12, 8.38], [13.85, 12.41, 4.35], [7.04, 3.73, 0.43], [5.07, 11.94, 12.94], [13.69, 5.24, 3.08], [0.57, 3.72, 13.5], [3.95, 2.3, 11.25], [5.67, 13.2, 1.62], [2.57, 14.36, 10.61], [0.27, 1.6, 5.2], [6.43, 8.84, 14.46], [12.47, 8.23, 1.35], [10.84, 14.76, 7.24]]}}, "density": {"method": "The volume that VASP's r²SCAN+rVV10 gave after the learned potential's quench.", "known_error": "It was about 4% under the measured density in 32 chalcogenide glasses and films.", "g_per_cm3": 5.88}, "thermal_conductivity": {"method": "Calculated by the harmonic theory of Allen and Feldman, in r²SCAN+rVV10 without spin, by our plane-wave PAW DFT code. That relaxed the cell's atoms again at its volume, to 0.003 eV/Å, and found its force constants by perturbation theory, at 300 eV and Γ. They were interpolated to 4×4×4 wavevectors. The long-ranged forces of the Born charges are left out in this cell, where the filled and empty levels at that k-point, which may be a defect's, lie within 0.5 eV, and the levels there are smeared by 0.05 eV. A mode's diffusivity sums its couplings to the others by the heat flux, and we gave that sum's delta function a Gaussian's standard deviation of 0.26 meV, which is four spacings of the lower half of the modes. The modes have Bose–Einstein statistics, and the structure is frozen at every temperature. Anharmonicity, the long free paths of sound waves, any electrons' heat and a film's interfaces are left out. In this cell, the few modes under 5 cm⁻¹ are counted as carrying no heat, since the interpolation doesn't give them reliably. We do that in any cell where they would carry over a tenth of it.", "known_error": "It usually reads low, and it failed its check on changes. For about 35 chalcogenide glasses and films at room temperature, it gave a median of about 0.75 of the measured value, and 0.6 to 1.15 for eight in ten. Most bulk selenides read about 0.7, as did Ge₂Sb₂Te₅, the best-measured film, while one laboratory's films and two Te-rich glasses mostly read high. It followed the changes among bulk Ge–Ga–Se glasses, but among like tellurides it did worse than assuming none. Other temperatures are unchecked, and many such glasses soften or crystallise below 600 K.", "cautions": ["Some of these results are doubtful; see the notes after them."], "at_300_k_w_per_m_k": 0.152, "along_x_y_and_z_at_300_k_w_per_m_k": null, "by_temperature_w_per_m_k": {"100 K": 0.142, "150 K": 0.148, "200 K": 0.151, "250 K": 0.152, "300 K": 0.152, "400 K": 0.153, "500 K": 0.153, "600 K": 0.153}, "notes_on_the_results": {"cautions": ["In this cell, some interpolated modes away from Γ are imaginary, and are left out.", "With the modes under 5 cm⁻¹ left in, halving or doubling the Gaussian changes the value at 300 K by 44% in this cell. Without them its effect is untested."]}}, "notes_on_the_results": {"remarks": ["2 of the 6 melts showed Bragg peaks at first, and ended amorphous only when cooled again, faster.", "1 of the 6 melts ended with crystallites or stacked layers, and is left out."]}, "run_times": ["r²SCAN+rVV10 relaxation, perturbation theory and Allen–Feldman sums in our DFT code (100 atoms): 3,319 s on 16 vCPUs (AMD EPYC)."]}